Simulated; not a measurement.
{"formula": "MnCoRhSb", "space_group": "F-43m", "property": "Mössbauer parameters", "of": {"nucleus": "121Sb"}, "method": {"name": "r²SCAN", "program": "dft", "known_error": "In our tests its isomer shifts missed 16 measured ones by 0.5 mm/s on average, and its quadrupole couplings missed 83 measured ones of various elements, three of them Sb's, by 10% in the median."}, "notes": ["The parameters are for atoms at rest. Velocities are for the γ ray of 37.13 keV.", "The hyperfine field rests on the calculated magnetic order, leaves out its orbital and dipolar parts, and isn't given as a value. At Sb in Pd₂MnSb it was 15% too large (Phys. Rev. C 13, OSTI 7362589).", "The isomer shift is against InSb, from the density at the nucleus by a straight line that is fitted to the measured shifts of 16 sites. In our tests that line put InSb itself at +0.47 mm/s, and not at zero. How well it ranks similar crystals hasn't been tested.", "The values leave out spin–orbit coupling.", "The remaining notes are on the crystal's structure and ground state.", "r²SCAN puts the magnetic metals Cr, Fe and Co too low in energy beside many of their compounds, so one that has been made can seem unstable, most of all where that element is among its competing phases.", "r²SCAN can give a metal moments that are too large, or that the real one lacks, and can choose the wrong order."], "structure": {"cell": {"a": 6.168}, "sites": [["Mn", "4a", 0, 0, 0], ["Co", "4c", 0.25, 0.25, 0.25], ["Rh", "4d", 0.75, 0.75, 0.75], ["Sb", "4b", 0.5, 0.5, 0.5]], "relaxed_in": "r²SCAN", "starting_structure": "a calculated one from the Open Quantum Materials Database"}, "values": {"sites": {"Sb": {"isomer_shift_mm_per_s": 3.52, "quadrupole_coupling_mm_per_s": 0, "contact_hyperfine_field_T": null}}}, "ground_state": {"method": "r²SCAN", "program": "dft", "energy_above_hull_meV_per_atom": 49, "magnetic_order": "ferromagnetic"}, "notes_on_the_results": {"notes": ["At Sb the calculation gives a contact hyperfine field of +69.7 T, counted as positive along the crystal's net spin moment.", "By Löwdin's projections, Sb's valence shell holds 1.53 s and 3.73 p electrons. These counts move charge from anions to cations, so they compare only between sites with like neighbours, and to about 0.03 electron. In a few test crystals an s electron was worth about −19 mm/s of shift, and a p electron +1."]}, "run_times": {"this_property": ["r²SCAN single point with electric field gradients (4 atoms, 26×26×26 k-mesh, spin-polarised): 60 s on 16 vCPUs (AMD EPYC).", "r²SCAN single point with electric field gradients (4 atoms, 19×19×19 k-mesh, spin-polarised): 95 s on 4 vCPUs (AMD EPYC).", "r²SCAN single point (4 atoms, 15×15×15 k-mesh, spin-polarised): 56 s on 4 vCPUs (AMD EPYC).", "Together these used 26 vCPU-minutes."]}}